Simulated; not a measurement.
{"material": "Bi(0001) on B₂O₃(01−11) (trigonal boria structure)", "family": "metal films on oxides and halides", "design": {"metal": "Bi(0001)", "substrate": "B2O3(01-11)"}, "interface": "Bi(0001) on B₂O₃(01−11) (trigonal boria structure)", "metal_structure": "α-arsenic", "model": "A clean film on a clean face, at 0 K. It is strained to a common cell with at least six of its atoms to a layer, and never to a smaller one or a multiple of that, even where the two lattices match, so it usually meets the face at many different sites. The work of adhesion is the work to part them, or twice the metal's surface energy if that is less. The contact angle follows from it by the Young–Dupré equation.", "method": "r²SCAN+rVV10 with PAW, in the DFT code. The learned potential PET-MAD searched for the face's reconstruction and the film's placing, and DFT relaxed the lowest that it found, with the ceramic's lower half held and the film's outer layers rigid. There is no dipole correction. The metal's surface energy is for the film's own strain, by r²SCAN+rVV10, with its own PAW datasets and a smooth cutoff centred on 330 eV. The crystal was strained in the plane as the film is, and its planes' spacing was relaxed. A slab of eight such planes, with one cell in the plane and so no room to reconstruct, was relaxed along its normal, and counted from that crystal. Left free, its planes had moved sideways by under 0.5 Å. With no strain that method gives 0.31 J/m², against 0.31 at 450 eV in the DFT code. Each material's crystal and the ceramic's surface energy were calculated once beforehand, and aren't among this design's timed runs. The crystals are from the DFT code, and a surface energy whose method isn't given above is from the DFT code.", "check_against_measurements": {"summary": "The work of adhesion was compared with published wetting, mostly read at second hand (Harding 1970, Ogino 1973, Li 1992, Gladkikh 2015, and others). Nearly all is of liquid drops, whose works were divided by 0.78, the median ratio of the liquids' measured tensions to the calculated surface energies. On 46 pairs, changes were 0.73 J/m² off, against 0.84 for predicting none, but changes of substrate alone were no better than predicting none, and Fe, Co and Ni on silica came out about 1 J/m² too low. So the least change is supported only for a change of metal. A single contact angle, fitted to all pairs, does better, at 0.60. Pairs that reacted in the laboratory were left out, though some are allowed here, such as Ti on MgO. The angle was not scored, and the height and the barrier are unchecked. Three pairs that were found later, on Y₂O₃ and BaTiO₃, were missed by 0.4 to 0.6 J/m², and leave those figures nearly as they are. Only 16 of the listed crystals were compared, so the rest are unchecked, as are films of Sb, Bi and compounds.", "properties": {"work of adhesion": {"bar": "missed, with an error in a change of 0.73 J/m² where at most 0.45 was allowed, and 73% of signs right where 80% were needed", "least_change_taken_as_resolved": "0.8 J/m²"}}, "failed": {"a work of adhesion's change between two substrates": "an error in a change of 0.68 J/m², against a bar of 0.45 and 0.60 for predicting no change"}}, "warnings": ["There is no spin–orbit coupling, which weakens the bonds of metallic bismuth, and lowers the conduction edge of a compound of lead or bismuth."], "caution": "Some of these results are doubtful; see the notes after them.", "work_of_adhesion_J_per_m2": 0.19, "work_to_part_J_per_m2": 0.19, "work_to_part_before_sides_relax_J_per_m2": 0.2, "work_to_part_by_PET_MAD_J_per_m2": 0.13, "given_back_as_sides_relax_J_per_m2": {"film": 0.0, "ceramic": 0.0}, "contact_angle_degrees": 107, "metal_surface_energy_J_per_m2": 0.27, "ceramic_surface_energy_mean_of_both_faces_J_per_m2": 0.57, "first_layer_above_highest_ceramic_atom_angstrom": 2.94, "first_layer_to_nearest_ceramic_atom": {"Bi–O": {"least_angstrom": 3.14, "mean_angstrom": 3.68, "film_atoms": 7, "film_atoms_near_the_least": 2, "near_means_within_angstrom": 0.35}, "Bi–B": {"least_angstrom": 3.56, "mean_angstrom": 3.98, "film_atoms": 7, "film_atoms_near_the_least": 3, "near_means_within_angstrom": 0.35}}, "in_the_top_angstrom_of_a_cell_of_the_bare_face": "4 O and 3 B", "area_angstrom2": 117.2, "film_principal_strains": [-0.011, -0.0435], "angle_as_laid_between_film_shortest_in_plane_bond_and_face_shortest_repeat_degrees": 0.0, "k_mesh": [6, 1, 1], "electron_barrier_with_HSE06_edges_eV": 2.69, "ceramic_HSE06_gap_on_its_mesh_eV": 8.52, "barrier_range_over_the_middle_atoms_eV": 0.34, "barrier_definition": "The bulk's HSE06 conduction edge, lined up on the electrostatic potential at the slab's middle atoms, less the slab's r²SCAN+rVV10 Fermi level. The range is the span of those atoms' line-ups. That span is between single sites of a thin, relaxed slab, and isn't the mean's error. In 173 test designs the innermost atoms alone moved the mean by at most about 0.25 eV.", "crystals": ["B₂O₃ is indexed in P3121, with a = 4.324 Å, c = 8.221 Å, as DFT relaxed it. It started from the Crystallography Open Database's entry 1510796, which PET-MAD relaxed first.", "Bi is indexed in R-3m, with a = 4.521 Å, c = 12.034 Å, as DFT relaxed it. It started from the Crystallography Open Database's entry 9009658, which PET-MAD relaxed first."], "structure_relaxed_by_PET_MAD": {"cell_angstrom": [[4.324, 0.0, 0.0], [-2.162, 27.102, 0.0], [0.0, 0.0, 33.402]], "elements": ["O", "O", "O", "B", "B", "B", "O", "O", "O", "O", "O", "O", "B", "B", "B", "O", "O", "O", "B", "B", "B", "O", "O", "O", "B", "B", "B", "O", "O", "O", "B", "B", "B", "O", "O", "O", "O", "O", "O", "B", "B", "B", "O", "O", "O", "O", "O", "O", "B", "B", "B", "O", "O", "O", "O", "O", "O", "B", "B", "B", "O", "O", "O", "B", "B", "B", "O", "O", "O", "B", "B", "B", "O", "O", "O", "B", "B", "B", "O", "O", "O", "O", "O", "O", "B", "B", "B", "O", "O", "O", "O", "O", "O", "B", "B", "B", "O", "O", "O", "O", "O", "O", "B", "B", "B", "O", "O", "O", "B", "B", "B", "O", "O", "O", "B", "B", "B", "O", "O", "O", "B", "B", "B", "O", "O", "O", "O", "O", "O", "B", "B", "B", "O", "O", "O", "Bi", "Bi", "Bi", "Bi", "Bi", "Bi", "Bi", "Bi", "Bi", "Bi", "Bi", "Bi", "Bi", "Bi", "Bi", "Bi", "Bi", "Bi", "Bi", "Bi", "Bi", "Bi", "Bi", "Bi", "Bi", "Bi", "Bi", "Bi", "Bi", "Bi", "Bi", "Bi", "Bi", "Bi", "Bi", "Bi", "Bi", "Bi", "Bi", "Bi", "Bi", "Bi"], "positions_angstrom": [[1.772, 1.654, 5.5], [-0.39, 10.688, 5.5], [1.772, 19.722, 5.5], [2.353, 0.506, 5.929], [0.191, 9.541, 5.929], [2.353, 18.575, 5.929], [-0.458, 8.329, 5.776], [1.704, 17.363, 5.776], [-0.458, 26.397, 5.776], [0.318, 3.383, 6.043], [2.48, 12.417, 6.043], [0.318, 21.451, 6.043], [1.212, 2.461, 6.46], [3.374, 11.495, 6.46], [1.212, 20.529, 6.46], [2.79, 4.724, 6.381], [0.628, 13.758, 6.381], [-1.534, 22.792, 6.381], [-0.169, 4.572, 6.436], [1.993, 13.606, 6.436], [-0.169, 22.64, 6.436], [3.462, 0.568, 6.755], [1.3, 9.602, 6.755], [-0.862, 18.636, 6.755], [2.002, 5.764, 6.763], [-0.16, 14.798, 6.763], [2.002, 23.832, 6.763], [0.629, 5.652, 6.752], [2.791, 14.687, 6.752], [0.629, 23.721, 6.752], [3.601, 7.736, 6.985], [1.44, 16.77, 6.985], [-0.722, 25.804, 6.985], [2.503, 6.954, 7.182], [0.341, 15.988, 7.182], [-1.82, 25.022, 7.182], [1.518, 2.213, 7.79], [-0.644, 11.248, 7.79], [1.518, 20.282, 7.79], [3.154, 0.044, 7.98], [0.992, 9.078, 7.98], [-1.17, 18.112, 7.98], [-0.051, 8.184, 8.108], [2.111, 17.218, 8.108], [-0.051, 26.252, 8.108], [-0.143, 3.432, 8.932], [2.019, 12.466, 8.932], [-0.143, 21.5, 8.932], [0.929, 2.578, 8.971], [3.091, 11.612, 8.971], [0.929, 20.646, 8.971], [3.858, 0.453, 9.068], [1.696, 9.487, 9.068], [-0.466, 18.521, 9.068], [2.488, 4.891, 9.532], [0.326, 13.925, 9.532], [2.488, 22.959, 9.532], [3.524, 4.095, 9.93], [1.362, 13.129, 9.93], [-0.8, 22.163, 9.93], [0.635, 6.233, 9.938], [2.797, 15.267, 9.938], [0.635, 24.301, 9.938], [1.998, 6.078, 9.995], [-0.164, 15.112, 9.995], [1.998, 24.146, 9.995], [1.509, 2.162, 10.154], [-0.653, 11.196, 10.154], [1.509, 20.23, 10.154], [-0.162, 7.298, 10.26], [2.0, 16.332, 10.26], [-0.163, 25.367, 10.256], [2.798, 7.142, 10.33], [0.636, 16.176, 10.331], [-1.526, 25.212, 10.326], [3.558, 0.194, 10.386], [1.397, 9.226, 10.386], [-0.765, 18.263, 10.387], [0.344, 8.456, 10.792], [2.507, 17.49, 10.794], [0.343, 26.525, 10.791], [3.86, 3.881, 11.246], [1.705, 12.919, 11.243], [-0.46, 21.947, 11.243], [0.953, 1.718, 11.331], [3.118, 10.747, 11.328], [0.954, 19.787, 11.331], [4.222, 0.851, 11.387], [2.062, 9.882, 11.386], [-0.101, 18.92, 11.388], [2.137, 5.196, 12.243], [-0.02, 14.233, 12.243], [2.132, 23.262, 12.218], [3.167, 4.283, 12.332], [1.017, 13.327, 12.329], [-1.158, 22.355, 12.322], [1.539, 2.084, 12.528], [-0.614, 11.111, 12.52], [1.542, 20.155, 12.527], [0.372, 6.398, 13.206], [2.54, 15.433, 13.214], [0.359, 24.47, 13.165], [1.474, 5.618, 13.372], [-0.677, 14.659, 13.376], [1.461, 23.693, 13.339], [2.83, 7.696, 13.653], [0.667, 16.727, 13.66], [-1.51, 25.764, 13.617], [-0.12, 7.583, 13.634], [2.041, 16.614, 13.65], [-0.137, 25.653, 13.601], [3.478, 3.735, 13.554], [1.339, 12.784, 13.549], [-0.849, 21.816, 13.548], [2.029, 8.776, 13.946], [-0.136, 17.806, 13.95], [2.013, 26.842, 13.921], [0.668, 8.62, 14.027], [2.828, 17.649, 14.051], [0.652, 26.686, 14.005], [1.235, 1.845, 13.848], [3.409, 10.88, 13.84], [1.237, 19.923, 13.847], [0.337, 0.936, 14.298], [2.514, 9.979, 14.308], [0.344, 19.013, 14.303], [1.742, 5.004, 14.581], [-0.398, 14.046, 14.583], [1.725, 23.082, 14.549], [2.386, 3.794, 14.392], [0.244, 12.839, 14.379], [2.376, 21.874, 14.374], [1.8, 2.645, 14.827], [-0.34, 11.689, 14.804], [1.801, 20.728, 14.824], [1.79, 30.953, 17.762], [3.926, 27.08, 17.78], [1.76, 23.236, 17.896], [3.936, 19.366, 17.76], [1.76, 15.454, 17.775], [3.889, 11.596, 17.921], [3.92, 34.833, 17.813], [3.948, 32.251, 19.429], [1.767, 28.408, 19.42], [3.922, 24.567, 19.535], [1.771, 20.632, 19.466], [3.922, 16.802, 19.408], [1.729, 12.951, 19.546], [1.755, 36.109, 19.514], [1.795, 33.716, 22.278], [3.957, 29.845, 22.278], [1.795, 25.973, 22.278], [3.957, 22.101, 22.278], [1.795, 18.23, 22.278], [3.957, 14.358, 22.278], [1.795, 10.486, 22.278], [1.795, 31.135, 23.89], [3.957, 27.264, 23.89], [1.795, 23.392, 23.89], [3.957, 19.52, 23.89], [1.795, 15.648, 23.89], [3.957, 11.777, 23.89], [3.957, 35.007, 23.89], [3.957, 32.426, 26.289], [1.795, 28.554, 26.289], [3.957, 24.682, 26.289], [1.795, 20.811, 26.289], [3.957, 16.939, 26.289], [1.795, 13.067, 26.289], [1.795, 36.298, 26.289], [1.795, 33.716, 27.902], [3.957, 29.845, 27.902], [1.795, 25.973, 27.902], [3.957, 22.101, 27.902], [1.795, 18.23, 27.902], [3.957, 14.358, 27.902], [1.795, 10.486, 27.902]]}, "structure_relaxed_by_DFT": {"cell_angstrom": [[4.324, 0.0, 0.0], [-2.162, 27.102, 0.0], [0.0, 0.0, 33.402]], "elements": ["O", "O", "O", "B", "B", "B", "O", "O", "O", "O", "O", "O", "B", "B", "B", "O", "O", "O", "B", "B", "B", "O", "O", "O", "B", "B", "B", "O", "O", "O", "B", "B", "B", "O", "O", "O", "O", "O", "O", "B", "B", "B", "O", "O", "O", "O", "O", "O", "B", "B", "B", "O", "O", "O", "O", "O", "O", "B", "B", "B", "O", "O", "O", "B", "B", "B", "O", "O", "O", "B", "B", "B", "O", "O", "O", "B", "B", "B", "O", "O", "O", "O", "O", "O", "B", "B", "B", "O", "O", "O", "O", "O", "O", "B", "B", "B", "O", "O", "O", "O", "O", "O", "B", "B", "B", "O", "O", "O", "B", "B", "B", "O", "O", "O", "B", "B", "B", "O", "O", "O", "B", "B", "B", "O", "O", "O", "O", "O", "O", "B", "B", "B", "O", "O", "O", "Bi", "Bi", "Bi", "Bi", "Bi", "Bi", "Bi", "Bi", "Bi", "Bi", "Bi", "Bi", "Bi", "Bi", "Bi", "Bi", "Bi", "Bi", "Bi", "Bi", "Bi", "Bi", "Bi", "Bi", "Bi", "Bi", "Bi", "Bi", "Bi", "Bi", "Bi", "Bi", "Bi", "Bi", "Bi", "Bi", "Bi", "Bi", "Bi", "Bi", "Bi", "Bi"], "positions_angstrom": [[1.772, 1.654, 5.5], [-0.39, 10.688, 5.5], [1.772, 19.722, 5.5], [2.353, 0.506, 5.929], [0.191, 9.541, 5.929], [2.353, 18.575, 5.929], [-0.458, 8.329, 5.776], [1.704, 17.363, 5.776], [-0.458, 26.397, 5.776], [0.318, 3.383, 6.043], [2.48, 12.417, 6.043], [0.318, 21.451, 6.043], [1.212, 2.461, 6.46], [3.374, 11.495, 6.46], [1.212, 20.529, 6.46], [2.79, 4.724, 6.381], [0.628, 13.758, 6.381], [-1.534, 22.792, 6.381], [-0.169, 4.572, 6.436], [1.993, 13.606, 6.436], [-0.169, 22.64, 6.436], [3.462, 0.568, 6.755], [1.3, 9.602, 6.755], [-0.862, 18.636, 6.755], [2.002, 5.764, 6.763], [-0.16, 14.798, 6.763], [2.002, 23.832, 6.763], [0.629, 5.652, 6.752], [2.791, 14.687, 6.752], [0.629, 23.721, 6.752], [3.601, 7.736, 6.985], [1.44, 16.77, 6.985], [-0.722, 25.804, 6.985], [2.503, 6.954, 7.182], [0.341, 15.988, 7.182], [-1.82, 25.022, 7.182], [1.518, 2.213, 7.79], [-0.644, 11.248, 7.79], [1.518, 20.282, 7.79], [3.154, 0.044, 7.98], [0.992, 9.078, 7.98], [-1.17, 18.112, 7.98], [-0.051, 8.184, 8.108], [2.111, 17.218, 8.108], [-0.051, 26.252, 8.108], [-0.143, 3.432, 8.932], [2.019, 12.466, 8.932], [-0.143, 21.5, 8.932], [0.929, 2.578, 8.971], [3.091, 11.612, 8.971], [0.929, 20.646, 8.971], [3.858, 0.453, 9.068], [1.696, 9.487, 9.068], [-0.466, 18.521, 9.068], [2.488, 4.891, 9.532], [0.326, 13.925, 9.532], [2.488, 22.959, 9.532], [3.524, 4.095, 9.93], [1.362, 13.129, 9.93], [-0.8, 22.163, 9.93], [0.635, 6.233, 9.938], [2.797, 15.267, 9.938], [0.635, 24.301, 9.938], [1.998, 6.078, 9.995], [-0.164, 15.112, 9.995], [1.998, 24.146, 9.995], [1.509, 2.162, 10.154], [-0.653, 11.196, 10.154], [1.509, 20.23, 10.154], [-0.162, 7.297, 10.27], [2.0, 16.332, 10.267], [-0.162, 25.367, 10.263], [2.796, 7.148, 10.318], [0.635, 16.184, 10.313], [-1.527, 25.22, 10.307], [3.554, 0.204, 10.391], [1.392, 9.234, 10.391], [-0.77, 18.27, 10.391], [0.339, 8.46, 10.788], [2.502, 17.495, 10.788], [0.339, 26.53, 10.785], [3.857, 3.875, 11.24], [1.705, 12.917, 11.238], [-0.464, 21.945, 11.24], [0.944, 1.741, 11.339], [3.11, 10.764, 11.333], [0.944, 19.807, 11.337], [4.213, 0.867, 11.386], [2.052, 9.896, 11.385], [-0.11, 18.934, 11.386], [2.132, 5.202, 12.215], [-0.024, 14.251, 12.196], [2.125, 23.288, 12.166], [3.164, 4.294, 12.333], [1.011, 13.348, 12.321], [-1.17, 22.38, 12.315], [1.529, 2.12, 12.519], [-0.622, 11.141, 12.508], [1.526, 20.192, 12.518], [0.363, 6.421, 13.159], [2.521, 15.468, 13.122], [0.338, 24.519, 13.068], [1.464, 5.641, 13.346], [-0.699, 14.696, 13.32], [1.43, 23.735, 13.275], [2.811, 7.722, 13.589], [0.641, 16.752, 13.588], [-1.536, 25.804, 13.551], [-0.139, 7.608, 13.582], [2.015, 16.642, 13.578], [-0.163, 25.695, 13.53], [3.48, 3.764, 13.554], [1.321, 12.824, 13.546], [-0.879, 21.862, 13.547], [2.012, 8.8, 13.906], [-0.158, 17.831, 13.903], [1.99, 26.883, 13.876], [0.647, 8.652, 13.961], [2.802, 17.678, 13.978], [0.625, 26.727, 13.935], [1.219, 1.881, 13.848], [3.389, 10.909, 13.834], [1.213, 19.955, 13.846], [0.311, 0.972, 14.27], [2.496, 10.0, 14.277], [0.326, 19.031, 14.27], [1.733, 5.042, 14.551], [-0.439, 14.095, 14.527], [1.662, 23.13, 14.482], [2.388, 3.832, 14.404], [0.21, 12.887, 14.365], [2.33, 21.927, 14.362], [1.787, 2.679, 14.812], [-0.379, 11.737, 14.778], [1.756, 20.777, 14.805], [1.771, 30.988, 17.607], [3.932, 27.054, 17.674], [1.782, 23.249, 17.864], [3.922, 19.402, 17.744], [1.765, 15.471, 17.734], [3.926, 11.621, 17.92], [3.942, 34.876, 17.722], [3.932, 32.267, 19.301], [1.769, 28.437, 19.287], [3.943, 24.601, 19.494], [1.762, 20.654, 19.463], [3.927, 16.822, 19.375], [1.766, 12.99, 19.537], [1.781, 36.105, 19.464], [1.778, 33.709, 22.061], [3.939, 29.837, 22.061], [1.778, 25.965, 22.061], [3.939, 22.094, 22.061], [1.778, 18.222, 22.061], [3.939, 14.35, 22.061], [1.778, 10.478, 22.061], [1.778, 31.128, 23.674], [3.939, 27.256, 23.674], [1.778, 23.384, 23.674], [3.939, 19.512, 23.674], [1.778, 15.64, 23.674], [3.939, 11.769, 23.674], [3.939, 34.999, 23.674], [3.939, 32.418, 26.072], [1.778, 28.546, 26.072], [3.939, 24.675, 26.072], [1.778, 20.803, 26.072], [3.939, 16.931, 26.072], [1.778, 13.059, 26.072], [1.778, 36.29, 26.072], [1.778, 33.709, 27.685], [3.939, 29.837, 27.685], [1.778, 25.965, 27.685], [3.939, 22.094, 27.685], [1.778, 18.222, 27.685], [3.939, 14.35, 27.685], [1.778, 10.478, 27.685]]}, "notes_on_the_results": {"warnings": ["To fit the cell, the film's area is reduced by over 5%. The metal's surface energy is that strained film's. The comparison with measurements used unstrained ones, so it doesn't test this one.", "The work to part, the contact angle and any cap on the work of adhesion are the strained film's too. A thick film or a drop would shed the strain, and its values would need a less strained cell."]}, "run_times": ["search of a film's placings with PET-MAD (177 atoms): 109 s on 16 vCPUs (AMD EPYC).", "r²SCAN+rVV10 relaxation of a slab, 5 runs (42 to 177 atoms): 47 to 236 s each on 16 vCPUs (AMD EPYC).", "r²SCAN+rVV10 relaxation of a joined cell (177 atoms): 350 s on 16 vCPUs (AMD EPYC).", "r²SCAN+rVV10 relaxation of a bare slab, 2 runs (135 atoms): 102 to 158 s each on 16 vCPUs (AMD EPYC).", "r²SCAN+rVV10 relaxation of a bare film in the DFT code, 2 runs (42 atoms): 50 to 119 s each on 16 vCPUs (AMD EPYC).", "r²SCAN+rVV10 single point of a crystal (15 atoms): 7 s on 16 vCPUs (Intel Xeon).", "HSE06 single point of a crystal (15 atoms): 15 s on 16 vCPUs (AMD EPYC).", "r²SCAN+rVV10 single point of a joined cell (177 atoms): 65 s on 16 vCPUs (AMD EPYC).", "r²SCAN+rVV10 relaxation of a metal's crystal and slab, 4 runs (2 to 8 atoms): 14 to 117 s each on 16 vCPUs (AMD EPYC, Intel Xeon)."]}